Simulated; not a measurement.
{"formula": "CH3CoNa3O7P2", "space_group": "P2_1/m", "property": "surface energy and band edges", "of": {"face": "(1 0 0)", "termination": "O (out of PO), with 2 H at 0.51 Å, C at 1.12 Å, P (out of PO) at 1.38 Å and Na at 1.48 Å beneath it as cut"}, "method": {"name": "r²SCAN+rVV10 on a slab, with HSE06 for the band edges that are marked so", "program": "dft", "known_error": "Magnets with a gap are untested, and on ten faces of other crystals ionisation energies were on average 0.8 eV too low in r²SCAN and 0.4 eV off in HSE06, and up to 1.7 and 1.1 too low."}, "notes": ["The slab was started in the crystal's magnetic order, and no other was tried at the face.", "The moments are sizes, for each element's outermost atoms, however deep those lie. Each is within a sphere whose radius is about 0.4 of its atom's shortest bond, so a change in that bond at the face changes the value by that alone.", "The cut isn't flat, but goes round some atoms.", "The cut breaks 14.0 Na–O (2.24 to 2.33 Å) bonds per nm², for the two new faces together.", "The slab's atoms weren't shaken in DFT, so any distortion that orders the orbitals at the face may have been missed. In our tests with a U on six faces whose ions have a choice of orbitals, shaking lowered two surface energies, by 12 and 23%.", "The slab is bare and stoichiometric. A learned potential (PET-OMat) chose its cut and starting positions, from which r²SCAN+rVV10 relaxed it, with its middle held. A reconstruction may have been missed.", "The remaining notes are on the crystal's structure and ground state.", "Without a U, the gap in r²SCAN+rVV10 of a compound with moments on an open d shell can be several times too narrow.", "r²SCAN+rVV10 can choose the wrong magnetic order, or give one to a crystal that really has none."], "caution": "Some of these results are doubtful; see the notes after them.", "values": {"surface_energy_J_per_m2": 0.81, "ionisation_energy_eV": 4.65, "electron_affinity_eV": 2.87, "ionisation_energy_hse06_eV": 6.28, "electron_affinity_hse06_eV": 1.58, "gap_at_face_eV": 1.78, "tensile_surface_stress_averaged_over_directions_N_per_m": -0.2, "outer_atoms_move_out_from_slab_middle_A": {"O": 0.07}, "moment_within_spheres_of_topmost_atoms_μB": {"Co": 2.53}, "their_moment_within_spheres_in_the_crystal_μB": {"Co": 2.53}}, "structure": {"cell": {"a": 7.588, "b": 7.291, "c": 7.862, "beta": 117.97}, "sites": [["Na", "2e", 0.382, 0.25, 0.2731], ["Na", "4f", 0.2005, 0.002, 0.4731], ["Co", "2a", 0, 0, 0], ["H", "2e", 0.121, 0.25, 0.8796], ["H", "4f", 0.4738, 0.13, 0.9545], ["C", "2e", 0.5645, 0.25, 0.9637], ["P", "2e", 0.6032, 0.25, 0.7536], ["P", "2e", 0.7851, 0.25, 0.1979], ["O", "2e", 0.1035, 0.25, -0.0066], ["O", "2e", 0.3977, 0.25, 0.5763], ["O", "2e", 0.7068, 0.25, 0.3456], ["O", "4f", 0.095, 0.5748, 0.7827], ["O", "4f", 0.2826, 0.5733, 0.2381]], "relaxed_in": "r²SCAN+rVV10", "starting_structure": "a measured one from the Crystallography Open Database", "slab": {"atoms": 102, "thickness_A": 20.1, "surface_cell": {"a": 7.29, "b": 7.86, "gamma": 90.0}}}, "ground_state": {"method": "r²SCAN+rVV10", "program": "dft", "energy_above_hull_meV_per_atom": 74, "magnetic_order": "antiferromagnetic"}, "notes_on_the_results": {"notes": ["Another cut of this face, which the learned potential puts about as low or lower, wasn't calculated to the end or failed a check."]}, "run_times": {"this_property": ["The learned potential PET-OMat, first guess at the structure, which DFT may not use (34 atoms): 13 s on 4 vCPUs (AMD EPYC).", "The learned potential PET-OMat, screening and relaxations of candidate slabs, 4 runs: from 4.7 min (at most 96 atoms, 1 face) to 28 min (at most 200 atoms, 11 faces) on 16 vCPUs (AMD EPYC), summing to 49 min.", "r²SCAN+rVV10 single point, 17 runs (spin-polarised): from 19 s (34 atoms, 30 k-points) to 5.3 min (170 atoms, 6 k-points, cell with vacuum) on 16 vCPUs, summing to 30 min.", "r²SCAN+rVV10 relaxation in a fixed cell, 8 runs (spin-polarised, cell with vacuum): from 77 s (68 atoms, 9 k-points, 6 steps) to 9.4 min (102 atoms, 6 k-points, 6 steps) on 16 vCPUs (Intel Xeon), summing to 40 min.", "r²SCAN+rVV10 single point with band energies, 5 runs (spin-polarised): from 18 s (34 atoms, 3×3×3 k-mesh, bands at 1 k-point) to 6.8 min (102 atoms, 16 k-points, bands at 20 k-points, cell with vacuum) on 16 vCPUs, summing to 14 min.", "HSE06 single point with band energies (34 atoms, 3×3×3 k-mesh, bands at 6 k-points, spin-polarised): 3.2 min on 16 vCPUs (Intel Xeon).", "HSE06 single point, 4 runs (spin-polarised, cell with vacuum): from 3.7 min (68 atoms, 4 k-points) to 5.0 min (68 atoms, 9 k-points) on 16 vCPUs, summing to 17 min.", "Together these used 41 vCPU-hours.", "These runs were for 4 cuts of its faces together."]}}